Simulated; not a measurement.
{"formula": "C4H16B10", "space_group": "C2/c", "property": "Bader charges", "method": {"name": "r²SCAN+rVV10, with Bader's analysis of the density", "program": "our DFT code", "known_error": "In our tests on over 100 crystals, our DFT code's and VASP's mean charges of an element differed by 0.01 e in the median, and by about 0.3 e at most, in perchlorates, where our DFT code's match a calculation with all the electrons."}, "notes": ["Sites are numbered by element in the order of the structure's list, and are given only where an element's atoms differ by 0.05 e or more.", "A Bader charge is not an oxidation state: in a salt it's usually smaller, and in an alloy it also counts how the atoms share the space.", "Our own script averages the atoms' charges, and gives any maximum of the density on a bond between two like atoms of a non-metal or metalloid to those atoms.", "The remaining notes are on the crystal's structure and ground state.", "In a crystal of molecules, the gap in r²SCAN+rVV10 was typically 35 to 45% narrower than by G₀W₀ in our tests."], "structure": {"cell": {"a": 14.473, "b": 6.728, "c": 11.276, "beta": 113.63}, "sites": [["C", "8f", 0.0006, 0.0265, 0.3215], ["C", "8f", 0.2, 0.0691, 0.85], ["H", "8f", 0.0009, 0.1182, 0.8635], ["H", "8f", 0.0012, 0.4225, 0.8877], ["H", "8f", 0.1097, 0.193, 0.0886], ["H", "8f", 0.1134, 0.1934, 0.5236], ["H", "8f", 0.1867, 0.4381, 0.3443], ["H", "8f", 0.2025, 0.1531, 0.7685], ["H", "8f", 0.1931, 0.176, 0.9188], ["H", "8f", 0.2272, 0.4949, 0.6028], ["B", "8f", 0.0007, 0.4306, 0.3289], ["B", "8f", 0.0659, 0.2177, 0.1565], ["B", "8f", 0.0681, 0.2176, 0.4108], ["B", "8f", 0.1093, 0.3494, 0.305], ["B", "8f", 0.1116, 0.0854, 0.3059]], "relaxed_in": "r²SCAN+rVV10", "starting_structure": "a measured one from the Crystallography Open Database"}, "values": {"mean_charges_e": {"C": -1.05, "H": -0.27, "B": 0.85}, "charges_of_unlike_sites_e": {"C1": -1.38, "C2": -0.71, "H1": 0.16, "H2": -0.62, "H3": -0.6, "H4": -0.6, "H5": -0.6, "H6": 0.03, "H7": 0.02, "H8": 0.04, "B1": 0.61, "B2": 0.91, "B3": 0.9, "B4": 0.64, "B5": 1.2}, "mean_basin_volumes_Å3": {"C": 11.8, "H": 9.1, "B": 5.8}}, "ground_state": {"method": "r²SCAN+rVV10", "program": "our DFT code", "energy_above_hull_meV_per_atom": 2, "magnetic_order": "none"}, "notes_on_the_results": {"notes": ["The remaining notes are on the crystal's structure and ground state.", "Its volume ends 6% smaller than in the measured structure from which it began. The calculation leaves out thermal and zero-point expansion."]}, "run_times": {"this_property": ["Our DFT code, r²SCAN+rVV10 single point with Bader charges (60 atoms, 100 k-points): 40 s on 16 vCPUs (AMD EPYC)."]}}